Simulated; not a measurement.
{"title": "Selective deposition: Hf(NEtMe)₄ [tetrakis(ethylmethylamido)hafnium] on a layer of the inhibitor aniline on amorphous HfO₂ with 6.7 OH per nm²", "layer": {"each_molecule_binds_by": "aniline + OH* → C₆H₆N* + H₂O", "molecules_in_the_full_cell": 5, "molecules_per_nm2": 4.2, "note": "The layer is taken as given here, whether or not it would form and last at a process's temperature."}, "notation": "A star marks what is bound to the surface, and an inhibitor's group is written as its formula in square brackets.", "series": [{"series": "Selective deposition: Hf(NEtMe)₄ [tetrakis(ethylmethylamido)hafnium] on a layer of aniline on each surface", "what_changes": "the surface"}, {"series": "Selective deposition: each precursor on a layer of aniline on amorphous HfO₂ with 6.7 OH per nm²", "what_changes": "the precursor"}, {"series": "Selective deposition: Hf(NEtMe)₄ [tetrakis(ethylmethylamido)hafnium] on a layer of each inhibitor on amorphous HfO₂ with 6.7 OH per nm²", "what_changes": "the inhibitor"}], "method": {"slab": "The slab was cut from a glass that the learned potential PET-MAD-S 1.6 quenched from the melt, and that r²SCAN+rVV10 relaxed to zero stress. Its lower part is held, and carries three split water molecules. That potential placed the water, and annealed the slab, and r²SCAN+rVV10 then chose among several forms. Learned potentials proposed the layer's packing. For this record DFT relaxed all but the 49 held atoms of the slab's 160 (Hf₂₈C₃₀H₃₉N₅O₅₈), in a periodic cell of 11.05 by 10.82 Å at 92° (1.19 nm²) that is 35 Å high. Those atoms and that height are the full layer's.", "dft": "Plane-wave PAW DFT in our DFT code, with a cutoff of 540 eV (around which the plane waves fade out), the Γ point alone, Gaussian smearing of 0.01 eV and a dipole correction. Each gas is one molecule in a box, at the same cutoff. Structures were converged on r²SCAN+rVV10's own forces, to 0.05 eV/Å, or at worst 0.1, unless a doubt says otherwise, by our optimiser, in which a learned potential only chooses the next point. Each energy is then a single point with a search for lower electronic states, magnetic ones included. The values in HSE06-D3(BJ), optB88-vdW, rev-vdW-DF2 and ωB97M-V are such single points on r²SCAN+rVV10's structures, and not those methods' own minima or saddles. VASP 6.6.1 repeated r²SCAN+rVV10's single points, with its own PAW datasets and a cutoff of 600 eV.", "search": "The structures were proposed by the potential PET-MAD (PET-MAD-S 1.6, learned from r²SCAN without spin), with D3(BJ) added. For binding, the whole precursor was dropped on the layer from up to 26 starts, and the lowest were briefly annealed with the layer. A reaction's own start counts as bound too, unless the potential's way in to it has a hump that would hinder it. A lower start behind such a hump is noted, or listed as a reaction if it binds by over 1.8 eV. Each search's energies count from the lowest, in DFT, of a few forms of the layer alone, among them any lower one that it had itself made. These reactions were searched, unless a note says otherwise: the sort that is fastest on the clean face and up to two others, at the roomiest places that the layer leaves, and the likeliest of a few sorts of attack on the inhibitor. For each, the precursor was lowered into the layer from up to 26 starts, held with its bonds half made, and annealed. The lowest structures were climbed to saddles, or scanned along those bonds. Where the top was low, the precursor was also drawn back out by stages, to look for a higher point on its way in. DFT then converged the best path's top and its products, but didn't follow the path between them. A saddle has a negative curvature in DFT along the reacting bonds, and may have soft unstable motions besides. Where none was reached, the top is a structure that springs held, without the springs' energy, which can lie above or below the true saddle. Where the way in has a top too, the values are for the one whose free energy at 500 K is estimated to be higher, and each rate takes whichever is higher by its own method and temperature. A second learned potential also annealed some of the best structures, and its structure is used where DFT found that clearly lower. A lower pose or path, or another reaction altogether, may exist.", "states": "All of these are r²SCAN+rVV10's, unless a key names another method. An atom's number is its place in the cell, and a bonded neighbour is any atom within about 1.3 times the sum of the covalent radii, which at a saddle can be a mere contact. Energies count from the surface before the step, with any arriving gas far away. A slab's gap and edges are those of the whole thin slab at its k-points, surface states and underside included, so they aren't the material's own. The dipole is the whole cell's, and is positive where its positive end is on top. The room above a site is the mean distance to the inhibitors' nearest heavy atom from points 1.5, 3 and 4.5 Å above it, each counted up to 6 Å. Positions are those of the precursor and the atoms that hold it, with the vacuum along +z.", "rates": "Rates are by transition-state theory, from each named method's energies on r²SCAN+rVV10's structures, with a value for each temperature. The spread is the range of the methods' logarithms. rev-vdW-DF2 and optB88-vdW are close kin, so their agreement shows little. Gases are ideal, with their translation, rigid rotation, symmetry number and spin. Calculated vibrations are r²SCAN+rVV10's harmonic ones, of the whole molecule and of the surface's light atoms that it engages. A small imaginary one counts as real, and any under 50 cm⁻¹ is raised to that. Estimated vibrations come from a rule of ours, which turns a gas's rigid motions into soft vibrations and is fitted to calculated ones, so their prefactors are only typical ones. On 919 calculated states, most of them outside that fit, it misses the free energy's thermal part by 12% on average (about 13-fold in a rate at 280 °C), and by far more with bulky ligands, so it's shifted to match a like calculated state where there is one. For a bulky precursor that is bonded or reacting on an insulator's layer, that shift instead comes from fits of ours to how tightly its structure is held, made on about 4,000 calculated states. With each face left out in turn, they miss those states' thermal part by 5% on average (about threefold in a rate at 250 °C). They're less sure in the most crowded states, and at a top that is no saddle. Every site is taken to cover 0.2 nm², to match the calculated one, to ignore its neighbours and to trap each molecule that strikes it while it's empty. Desorption follows from that by detailed balance. “At once” marks a constant over kT/h, about 10¹³ s⁻¹, where this theory fails and no spread is given. A reaction's rate is how fast an unreacted site is converted for good, if that were its only reaction. A product can fall back until its by-product leaves, or until a further step uses it up, which is assumed to take a second. Only the time that a site spends unreacted is counted, so a rate can exceed that step's. The rate includes the wait for a molecule, so it can't exceed the collisions, and methods that all reach that limit may still differ on the barrier. Tunnelling, other conformers and a weakly bound molecule's free gliding are left out, so the spread isn't the whole error. These are single steps on an ideal face, and not rates of growth."}, "known_errors": ["This method's transition states missed our check against measurements: r²SCAN+rVV10 put 18 of 19, mostly of small molecules on silicon and metals, lower against the gas than experiments do, and was off by 0.38 eV on average (76% of their mean size, or 3.7 decades in a rate at 250 °C), and rev-vdW-DF2 by 0.30 eV (59%). A second check judged r²SCAN+rVV10's mean errors by pass marks that we fixed beforehand. Its measurements are mostly of small molecules, and its desorptions mostly of weakly bound ones, near 200 K. The 55 free-energy barriers to desorption from metals were 22% off, mostly too high, which passes, but is no better than guessing one value for all (rev-vdW-DF2 was 30% off, mostly too low, and misses). Without Au and Ag r²SCAN+rVV10's error is 32%, which would miss. The 31 on bare oxides and graphite were 18% off, which passes (rev-vdW-DF2 was 29% off, and misses). The 20 prefactors of desorption were 1.5 decades off, mostly too high, which only just passes, but is no better than guessing one value for all. The 16 free-energy barriers to a first reaction on metals were 26% off, mostly too low, which misses (rev-vdW-DF2 was 26% off, mostly too low, and misses). The 14 free-energy barriers to a layer's decomposition on metals were 51% off, mostly too high, which misses, and is no better than guessing one value for all (rev-vdW-DF2 was 50% off, and misses). The worst was four times too high, in a perfect layer that left its fragments no free site, and 3 more layers gave no value. The 10 chances that a precursor reacts at a collision were 4.2 decades off, too high in 8, which misses, and is no better than guessing one value for all (rev-vdW-DF2 was 4.0 decades off, too high in 8, and misses). About half of those references are our estimates from the dose that saturates a face, whereas the calculation is for its best site. The 12 chances that H₂ or CH₄ reacts at a collision with a metal were 1.6 decades off, too high in 12, which passes (rev-vdW-DF2 was 1.0 decades off, too high in 10, and passes). The 43 full layers' densities were 27% off, which misses. On metals the outcome was right for 42 of 43 molecules that react on heating, and 18 of 27 that leave whole, which misses. Another 5 of its slowest cases hadn't ended. No rate was checked for a precursor of Mo, Ru or Hf, on a native oxide, or for any precursor on a layer.", "The layer is one packing in a small periodic cell, on an ideal slab, and a missing molecule repeats in every cell. A real layer has a range of gaps, and boundaries and dirt, and can spread aside to make room. A co-reactant can also change it, as by hydrolysing a silane's remaining ligands. So these numbers don't say whether a real film grows. No barrier in a layer has been checked against a measurement.", "Forty cases on layers were searched again, from another seed and with twice the effort. In r²SCAN+rVV10, 76 bound states moved by 0.06 eV on average (5% of the binding), and three were lower by 0.2 to 0.9 eV. 126 reactions' tops moved by 0.15 eV (13% of their mean distance from the gas's level): 12 were lower by 0.2 to 1.3 eV, and 14 higher by 0.2 to 1.0. So the fastest rate at 250 °C moved over a hundredfold on 17 of 75 faces. Both searches share their potentials and their rules for sites, and can miss the same path.", "Outside the rates, energies are electronic ones, extrapolated to no smearing, with no zero-point, thermal or entropy terms and no spin–orbit coupling. They hold for this slab and coverage, and the slab's size wasn't varied for this case.", "These are calculated steps on ideal slabs, and no forecast of whether or where a film grows, even where the methods agree. A rule that we built on such steps called 22 of 50 published cases of selective deposition rightly (44%), where always saying “no selectivity” gets 25."], "doubts": ["This is one patch of 1.2 nm² of one glass, whose sites differ from each other and from other patches'."], "on_the_full_layer": {"the_layer_alone": {"room_above_the_roomiest_site_Å": 2.8, "gap_eV": {"r²SCAN+rVV10": 2.84, "HSE06-D3(BJ)": 3.63}, "band_edges_from_the_vacuum_eV": {"r²SCAN+rVV10": {"highest_filled": -4.64, "lowest_empty": -1.8}, "HSE06-D3(BJ)": {"highest_filled": -5.01, "lowest_empty": -1.38}}, "dipole_e_Å": 0.19}, "binding": {"doubts": ["Some of these results are doubtful; see the notes after them."], "value": {"quantity": "adsorption energy of the whole precursor, which is negative where it binds", "eV": {"r²SCAN+rVV10": -0.83, "HSE06-D3(BJ)": -0.89, "optB88-vdW": -1.13, "rev-vdW-DF2": -0.74, "ωB97M-V": -0.96, "r²SCAN+rVV10 in VASP": -0.84}, "agreement": "The slab's 5 methods with dispersion agree on the sign, and span 0.39 eV, or 47% of r²SCAN+rVV10's value."}, "held_by": "no bond or hydrogen bond, going by distances", "shortest_distances_Å": {"its H to an inhibitor's H": 2.18}, "height_of_its_Hf_above_the_undisturbed_layer's_highest_heavy_atom_Å": 2.1, "bader_charge_of_the_bound_molecule_e": 0.0, "notes_on_the_results": {"doubts": ["The bound precursor comes within 2.6 Å of its periodic image, so its energy includes that contact."]}}, "reactions": [{"sort": "exchange of its NEtMe with the face's O–H", "equation": "O–H* + Hf(NEtMe)₄ → O–Hf(NEtMe)₃* + HNEtMe", "outcome": "DFT converged a saddle.", "doubts": ["Some of these results are doubtful; see the notes after them."], "values": [{"quantity": "energy of the saddle, from the layer and the gas apart", "eV": {"r²SCAN+rVV10": 1.39, "HSE06-D3(BJ)": 1.57, "optB88-vdW": 0.97, "rev-vdW-DF2": 1.55, "ωB97M-V": 1.17, "r²SCAN+rVV10 in VASP": 1.4}, "agreement": "The slab's 5 methods with dispersion agree on the sign, and span 0.60 eV, or 43% of r²SCAN+rVV10's value."}, {"quantity": "barrier, from the bound precursor to the saddle", "eV": {"r²SCAN+rVV10": 2.22, "HSE06-D3(BJ)": 2.46, "optB88-vdW": 2.1, "rev-vdW-DF2": 2.29, "ωB97M-V": 2.13, "r²SCAN+rVV10 in VASP": 2.24}, "agreement": "The slab's 5 methods with dispersion span 0.36 eV, or 16% of r²SCAN+rVV10's value."}, {"quantity": "that top less the same reaction's on the clean face, each from its own reactants apart, in its own cell and at its own best site, which needn't be the same one", "eV": {"r²SCAN+rVV10": 3.55, "HSE06-D3(BJ)": 3.76, "optB88-vdW": 3.15, "rev-vdW-DF2": 3.31, "ωB97M-V": 3.42}, "agreement": "The slab's 5 methods with dispersion agree on the sign, and span 0.61 eV, or 17% of r²SCAN+rVV10's value."}, {"quantity": "reaction energy with all the products on the surface, from the layer and the gas apart", "eV": {"r²SCAN+rVV10": 0.05, "HSE06-D3(BJ)": 0.21, "optB88-vdW": -0.38, "rev-vdW-DF2": 0.24, "ωB97M-V": -0.24, "r²SCAN+rVV10 in VASP": 0.06}, "agreement": "The slab's 5 methods with dispersion disagree on the sign, and span 0.62 eV, about a value near zero."}, {"quantity": "reaction energy with its last product in the gas, from the layer and the gas apart", "eV": {"r²SCAN+rVV10": 0.54, "HSE06-D3(BJ)": 0.53, "optB88-vdW": 0.1, "rev-vdW-DF2": 0.48, "ωB97M-V": 0.45, "r²SCAN+rVV10 in VASP": 0.59}, "agreement": "The slab's 5 methods with dispersion agree on the sign, and span 0.44 eV, or 81% of r²SCAN+rVV10's value."}], "states": [{"state": "the reaction's top", "energy_eV": 1.39, "lengths_Å": {"H93–N164": 1.52, "Hf161–O92": 2.46, "O92–H93": 1.1, "Hf161–N164": 2.21}, "height_of_its_Hf_above_the_undisturbed_layer's_highest_heavy_atom_Å": -0.6, "other_changes_among_the_surface's_own_bonds": "Hf73–O80 formed, and Hf78–O92 and O80–Hf82 parted", "bonded_neighbours_Å": {"O92": "H93 1.10, Hf55 1.97, Hf161 2.46", "H93": "O92 1.10, Hf161 2.27", "Hf161": "N200 2.03, N188 2.06, N176 2.08, N164 2.21, H93 2.27, O92 2.46", "N164": "C165 1.45, C163 1.47, Hf161 2.21"}, "bader_charges_e": {"O92": -1.29, "H93": 0.56, "Hf161": 2.47, "N164": -1.25}, "gap_eV": {"r²SCAN+rVV10": 2.4, "HSE06-D3(BJ)": 3.34}, "dipole_e_Å": 0.01}, {"state": "the products on the surface", "energy_eV": 0.05, "lengths_Å": {"H93–N164": 1.02, "Hf161–O92": 2.1, "O92–H93": 2.43, "Hf161–N164": 2.52}, "height_of_its_Hf_above_the_undisturbed_layer's_highest_heavy_atom_Å": -0.7, "other_changes_among_the_surface's_own_bonds": "Hf73–O80 formed, and Hf55–O70, Hf78–O92 and O80–Hf82 parted", "bonded_neighbours_Å": {"O92": "Hf55 1.90, Hf161 2.10", "H93": "N164 1.02", "Hf161": "N200 2.05, N176 2.08, N188 2.09, N164 2.52, O92 2.10"}, "bader_charges_e": {"O92": -1.29, "H93": 0.38, "Hf161": 2.5, "N164": -1.1}, "gap_eV": {"r²SCAN+rVV10": 2.58, "HSE06-D3(BJ)": 3.5}, "dipole_e_Å": 0.22}, {"state": "the surface without what leaves", "energy_eV": 0.54, "lengths_Å": {"Hf161–O92": 2.03}, "height_of_its_Hf_above_the_undisturbed_layer's_highest_heavy_atom_Å": -0.7, "other_changes_among_the_surface's_own_bonds": "Hf73–O80 formed, and Hf55–O70, Hf78–O92 and O80–Hf82 parted", "bonded_neighbours_Å": {"O92": "Hf55 1.91, Hf161 2.03", "Hf161": "N176 2.03, N188 2.03, N200 2.04, O92 2.03"}, "bader_charges_e": {"O92": -1.3, "Hf161": 2.46}, "gap_eV": {"r²SCAN+rVV10": 2.57, "HSE06-D3(BJ)": 3.34}, "dipole_e_Å": 0.21}], "notes_on_the_results": {"doubts": ["Its saddle wasn't followed down to the reactants and the products.", "The search drew one of the face's own O atoms 2.7 Å up, and the energies include that. No barrier to that was calculated.", "The search drew one of the face's own O atoms 2.9 Å up in the products, and the energies include that. No barrier to that was calculated."]}}, {"sort": "a reaction in which the face's O–H bond parts", "equation": "Hf(NEtMe)₄ → HfC₁₂H₃₂N₄(H)*, with what it took from the face in brackets", "outcome": "DFT converged a saddle.", "doubts": ["Some of these results are doubtful; see the notes after them."], "values": [{"quantity": "energy of the saddle, from the layer and the gas apart", "eV": {"r²SCAN+rVV10": 1.23, "HSE06-D3(BJ)": 1.33, "optB88-vdW": 0.82, "rev-vdW-DF2": 1.3, "ωB97M-V": 1.22, "r²SCAN+rVV10 in VASP": 1.24}, "agreement": "The slab's 5 methods with dispersion agree on the sign, and span 0.51 eV, or 41% of r²SCAN+rVV10's value."}, {"quantity": "barrier, from the bound precursor to the saddle", "eV": {"r²SCAN+rVV10": 2.06, "HSE06-D3(BJ)": 2.22, "optB88-vdW": 1.95, "rev-vdW-DF2": 2.04, "ωB97M-V": 2.18, "r²SCAN+rVV10 in VASP": 2.08}, "agreement": "The slab's 5 methods with dispersion span 0.27 eV, or 13% of r²SCAN+rVV10's value."}, {"quantity": "that top less the same reaction's on the clean face, each from its own reactants apart, in its own cell and at its own best site, which needn't be the same one", "eV": {"r²SCAN+rVV10": 3.39, "HSE06-D3(BJ)": 3.52, "optB88-vdW": 3.0, "rev-vdW-DF2": 3.06, "ωB97M-V": 3.47}, "agreement": "The slab's 5 methods with dispersion agree on the sign, and span 0.52 eV, or 15% of r²SCAN+rVV10's value."}, {"quantity": "reaction energy with all the products on the surface, from the layer and the gas apart", "eV": {"r²SCAN+rVV10": 0.9, "HSE06-D3(BJ)": 0.91, "optB88-vdW": 0.45, "rev-vdW-DF2": 0.86, "ωB97M-V": 1.0, "r²SCAN+rVV10 in VASP": 0.94}, "agreement": "The slab's 5 methods with dispersion agree on the sign, and span 0.55 eV, or 61% of r²SCAN+rVV10's value."}], "states": [{"state": "the reaction's top", "energy_eV": 1.23, "lengths_Å": {"N200–H94": 1.15, "O70–H94": 1.44, "Hf161–O70": 4.69}, "height_of_its_Hf_above_the_undisturbed_layer's_highest_heavy_atom_Å": 0.3, "other_changes_among_the_surface's_own_bonds": "O70–Hf71 parted", "bonded_neighbours_Å": {"O70": "Hf55 1.88", "H94": "N200 1.15", "Hf161": "N164 2.02, N188 2.02, N176 2.03, N200 2.23, C201 2.74, C199 2.81"}, "bader_charges_e": {"O70": -1.25, "H94": 0.54, "Hf161": 2.39, "N200": -1.2}, "gap_eV": {"r²SCAN+rVV10": 2.92, "HSE06-D3(BJ)": 3.5}, "dipole_e_Å": 0.9}, {"state": "the products on the surface", "energy_eV": 0.9, "lengths_Å": {"N200–H94": 1.03, "O70–H94": 3.81, "Hf161–O70": 5.85}, "height_of_its_Hf_above_the_undisturbed_layer's_highest_heavy_atom_Å": 1.1, "other_changes_among_the_surface's_own_bonds": "O70–Hf71 parted", "bonded_neighbours_Å": {"O70": "Hf55 1.83", "H94": "N200 1.03", "Hf161": "N176 2.00, N188 2.00, N164 2.01, N200 2.23, C165 2.85, C175 2.87"}, "bader_charges_e": {"O70": -1.23, "H94": 0.41, "Hf161": 2.38, "N200": -1.17}, "gap_eV": {"r²SCAN+rVV10": 2.88, "HSE06-D3(BJ)": 3.13}, "dipole_e_Å": 1.33}], "notes_on_the_results": {"doubts": ["Its saddle wasn't followed down to the reactants and the products.", "Its product has a HfC₁₂H₃₃N₄ with no bond to the face or the layer. Whether that would stay wasn't calculated.", "The search drew one of the face's own O atoms 2.8 Å up, and the energies include that. No barrier to that was calculated.", "The search drew one of the face's own O atoms 2.2 Å up in the products, and the energies include that. No barrier to that was calculated."]}}, {"sort": "an attack at the inhibitor's own N–H", "equation": "[C₆H₅N]H* + Hf(NEtMe)₄ → [C₆H₅N]Hf(NEtMe)₃* + HNEtMe"}], "not_searched": ["The clean face's reaction Hf(NEtMe)₄ → Hf(NEtMe)₃* + NEtMe* wasn't searched here."], "rates": {"celsius": [150, 250, 350], "gas_pressure_Pa": 10, "log10_collisions_with_a_site_per_second": [4.1, 4.1, 4.0], "the_whole_molecule": {"vibrations": "estimated", "entropy_of_adsorption_J_per_mol_K_at_250_C_and_1_bar": -241, "desorption": {"log10_rate_constant_per_second": {"r²SCAN+rVV10": [11.9, "at once", "at once"], "rev-vdW-DF2": ["at once", "at once", "at once"], "optB88-vdW": [8.3, 10.6, 12.2], "HSE06-D3(BJ)": [11.2, 13.0, "at once"], "ωB97M-V": [10.3, 12.3, "at once"]}}, "log10_share_of_sites_taken_if_it_did_not_react": {"r²SCAN+rVV10": [-7.8, -9.5, -10.6], "rev-vdW-DF2": [-8.9, -10.4, -11.4], "optB88-vdW": [-4.2, -6.6, -8.2], "HSE06-D3(BJ)": [-7.1, -8.9, -10.1], "ωB97M-V": [-6.2, -8.2, -9.6], "spread": [4.7, 3.8, 3.2]}}, "reactions": [{"equation": "O–H* + Hf(NEtMe)₄ → O–Hf(NEtMe)₃* + HNEtMe", "vibrations": "estimated", "over_its_transition_state_from_the_bound_molecule": {"log10_prefactor_per_second_at_250_C": 10.5, "arrhenius_activation_energy_eV_at_250_C": {"r²SCAN+rVV10": 2.17, "rev-vdW-DF2": 2.24, "optB88-vdW": 2.05, "HSE06-D3(BJ)": 2.41, "ωB97M-V": 2.08}, "log10_rate_constant_per_second": {"r²SCAN+rVV10": [-15.4, -10.4, -7.1], "rev-vdW-DF2": [-16.2, -11.1, -7.7], "optB88-vdW": [-14.0, -9.3, -6.1], "HSE06-D3(BJ)": [-18.2, -12.7, -9.0], "ωB97M-V": [-14.3, -9.6, -6.3], "spread": [4.2, 3.4, 2.9]}}, "log10_reverse_rate_constant_per_second": {"r²SCAN+rVV10": [-0.8, 2.0, 3.9], "rev-vdW-DF2": [-0.4, 2.3, 4.1], "optB88-vdW": [-0.9, 1.9, 3.8], "HSE06-D3(BJ)": [-0.9, 1.9, 3.8], "ωB97M-V": [-1.6, 1.3, 3.3], "spread": [1.2, 1.0, 0.8]}, "desorption_of_its_by_product": "at once", "log10_chance_that_a_colliding_molecule_reacts_before_it_leaves": {"r²SCAN+rVV10": [-27.3, -24.0, -21.7], "rev-vdW-DF2": [-29.2, -25.5, -23.0], "optB88-vdW": [-22.3, -19.9, -18.3], "HSE06-D3(BJ)": [-29.3, -25.7, -23.1], "ωB97M-V": [-24.6, -21.8, -19.9], "spread": [7.0, 5.8, 4.8]}, "log10_rate_per_site_per_second_if_it_were_the_only_reaction": {"r²SCAN+rVV10": [-23.2, -19.9, -17.7], "rev-vdW-DF2": [-25.1, -21.5, -19.0], "optB88-vdW": [-18.1, -15.9, -14.3], "HSE06-D3(BJ)": [-25.2, -21.6, -19.1], "ωB97M-V": [-20.5, -17.8, -15.9], "spread": [7.1, 5.7, 4.8]}}, {"equation": "Hf(NEtMe)₄ → HfC₁₂H₃₂N₄(H)*, with what it took from the face in brackets", "note": "By r²SCAN+rVV10 at 150 °C its product mostly falls back, so its rate rests on the assumed further step, and would be higher if that is quicker.", "vibrations": "estimated", "over_its_transition_state_from_the_bound_molecule": {"log10_prefactor_per_second_at_250_C": 10.7, "log10_rate_constant_per_second": {"r²SCAN+rVV10": [-14.9, -10.0, -6.7], "rev-vdW-DF2": [-14.6, -9.8, -6.5], "optB88-vdW": [-13.7, -9.0, -5.9], "HSE06-D3(BJ)": [-16.8, -11.6, -8.0], "ωB97M-V": [-16.3, -11.2, -7.7], "spread": [3.1, 2.6, 2.1]}}, "log10_rate_per_site_per_second_if_it_were_the_only_reaction": {"r²SCAN+rVV10": [-30.0, -27.6, -25.9], "rev-vdW-DF2": [-29.4, -27.1, -25.5], "optB88-vdW": [-24.5, -23.1, -22.2], "HSE06-D3(BJ)": [-30.1, -27.7, -26.0], "ωB97M-V": [-31.1, -28.5, -26.7], "spread": [6.6, 5.4, 4.5]}}, {"equation": "[C₆H₅N]H* + Hf(NEtMe)₄ → [C₆H₅N]Hf(NEtMe)₃* + HNEtMe, where the inhibitor's group is in square brackets", "vibrations": "estimated", "over_its_transition_state_from_the_bound_molecule": {"log10_prefactor_per_second_at_250_C": 10.8, "log10_rate_constant_per_second": {"r²SCAN+rVV10": [-16.2, -11.1, -7.6], "rev-vdW-DF2": [-17.8, -12.3, -8.6], "optB88-vdW": [-16.8, -11.5, -7.9], "HSE06-D3(BJ)": [-19.3, -13.6, -9.7], "ωB97M-V": [-16.0, -10.9, -7.4], "spread": [3.3, 2.7, 2.3]}}, "log10_rate_per_site_per_second_if_it_were_the_only_reaction": {"r²SCAN+rVV10": [-27.8, -23.9, -21.3], "rev-vdW-DF2": [-32.4, -27.7, -24.4], "optB88-vdW": [-25.7, -22.2, -19.9], "HSE06-D3(BJ)": [-31.0, -26.5, -23.5], "ωB97M-V": [-22.7, -19.8, -17.8], "spread": [9.7, 7.9, 6.6]}}]}}, "on_the_layer_with_one_molecule_missing": {"the_layer_alone": {"room_above_the_roomiest_site_Å": 2.9, "gap_eV": {"r²SCAN+rVV10": 3.26, "HSE06-D3(BJ)": 4.05}, "band_edges_from_the_vacuum_eV": {"r²SCAN+rVV10": {"highest_filled": -4.84, "lowest_empty": -1.58}, "HSE06-D3(BJ)": {"highest_filled": -5.21, "lowest_empty": -1.16}}, "dipole_e_Å": 0.34}, "binding": {"doubts": ["Some of these results are doubtful; see the notes after them."], "value": {"quantity": "adsorption energy of the whole precursor, which is negative where it binds", "eV": {"r²SCAN+rVV10": -0.98, "HSE06-D3(BJ)": -1.03, "optB88-vdW": -1.29, "rev-vdW-DF2": -0.79, "ωB97M-V": -1.17, "r²SCAN+rVV10 in VASP": -1.0}, "agreement": "The slab's 5 methods with dispersion agree on the sign, and span 0.50 eV, or 51% of r²SCAN+rVV10's value."}, "held_by": "no bond or hydrogen bond, going by distances", "shortest_distances_Å": {"its H to an inhibitor's H": 2.03}, "height_of_its_Hf_above_the_undisturbed_layer's_highest_heavy_atom_Å": 1.1, "bader_charge_of_the_bound_molecule_e": -0.01, "notes_on_the_results": {"doubts": ["The bound precursor comes within 2.8 Å of its periodic image, so its energy includes that contact."]}}, "reactions": [{"sort": "exchange of its NEtMe with the face's O–H", "equation": "O–H* + Hf(NEtMe)₄ → O–Hf(NEtMe)₃* + HNEtMe", "outcome": "DFT converged a saddle.", "doubts": ["Some of these results are doubtful; see the notes after them."], "values": [{"quantity": "energy of the saddle, from the layer and the gas apart", "eV": {"r²SCAN+rVV10": 0.3, "HSE06-D3(BJ)": 0.29, "optB88-vdW": -0.33, "rev-vdW-DF2": 0.25, "ωB97M-V": 0.29, "r²SCAN+rVV10 in VASP": 0.34}, "agreement": "The slab's 5 methods with dispersion disagree on the sign, and span 0.63 eV, or 210% of r²SCAN+rVV10's value."}, {"quantity": "barrier, from the bound precursor to the saddle", "eV": {"r²SCAN+rVV10": 1.27, "HSE06-D3(BJ)": 1.32, "optB88-vdW": 0.96, "rev-vdW-DF2": 1.04, "ωB97M-V": 1.46, "r²SCAN+rVV10 in VASP": 1.34}, "agreement": "The slab's 5 methods with dispersion span 0.50 eV, or 39% of r²SCAN+rVV10's value."}, {"quantity": "that top less the same reaction's on the clean face, each from its own reactants apart, in its own cell and at its own best site, which needn't be the same one", "eV": {"r²SCAN+rVV10": 2.46, "HSE06-D3(BJ)": 2.48, "optB88-vdW": 1.85, "rev-vdW-DF2": 2.0, "ωB97M-V": 2.54}, "agreement": "The slab's 5 methods with dispersion agree on the sign, and span 0.69 eV, or 28% of r²SCAN+rVV10's value."}, {"quantity": "reaction energy with all the products on the surface, from the layer and the gas apart", "eV": {"r²SCAN+rVV10": -0.43, "HSE06-D3(BJ)": -0.35, "optB88-vdW": -0.94, "rev-vdW-DF2": -0.26, "ωB97M-V": -0.77, "r²SCAN+rVV10 in VASP": -0.4}, "agreement": "The slab's 5 methods with dispersion agree on the sign, and span 0.68 eV, or 158% of r²SCAN+rVV10's value."}, {"quantity": "reaction energy with its last product in the gas, from the layer and the gas apart", "eV": {"r²SCAN+rVV10": 0.61, "HSE06-D3(BJ)": 0.56, "optB88-vdW": 0.15, "rev-vdW-DF2": 0.55, "ωB97M-V": 0.46, "r²SCAN+rVV10 in VASP": 0.66}, "agreement": "The slab's 5 methods with dispersion agree on the sign, and span 0.46 eV, or 75% of r²SCAN+rVV10's value."}], "states": [{"state": "the reaction's top", "energy_eV": 0.3, "lengths_Å": {"H93–N165": 1.2, "Hf150–O92": 3.62, "O92–H93": 1.32, "Hf150–N165": 2.2}, "height_of_its_Hf_above_the_undisturbed_layer's_highest_heavy_atom_Å": 0.7, "other_changes_among_the_surface's_own_bonds": "Hf73–O94 formed, and Hf78–O80 and Hf82–O92 parted", "bonded_neighbours_Å": {"O92": "Hf55 1.86", "H93": "N165 1.20", "Hf150": "N189 2.01, N177 2.01, N153 2.02, N165 2.20, C176 2.87"}, "bader_charges_e": {"O92": -1.24, "H93": 0.55, "Hf150": 2.4, "N165": -1.24}, "gap_eV": {"r²SCAN+rVV10": 2.44, "HSE06-D3(BJ)": 3.21}, "dipole_e_Å": 0.46}, {"state": "the products on the surface", "energy_eV": -0.43, "lengths_Å": {"H93–N165": 1.02, "Hf150–O92": 2.16, "O92–H93": 1.97, "Hf150–N165": 2.5}, "height_of_its_Hf_above_the_undisturbed_layer's_highest_heavy_atom_Å": -0.3, "other_changes_among_the_surface's_own_bonds": "Hf73–O94 formed, and Hf78–O80 and Hf82–O92 parted", "bonded_neighbours_Å": {"O92": "Hf55 1.91, Hf150 2.16", "H93": "N165 1.02", "Hf150": "N177 2.05, N153 2.05, N189 2.06, N165 2.50, O92 2.16", "N165": "H93 1.02, C166 1.47, C164 1.48, Hf150 2.50"}, "bader_charges_e": {"O92": -1.3, "H93": 0.4, "Hf150": 2.48, "N165": -1.13}, "gap_eV": {"r²SCAN+rVV10": 2.32, "HSE06-D3(BJ)": 3.11}, "dipole_e_Å": -0.09}, {"state": "the surface without what leaves", "energy_eV": 0.61, "lengths_Å": {"Hf150–O92": 2.03}, "height_of_its_Hf_above_the_undisturbed_layer's_highest_heavy_atom_Å": -0.4, "other_changes_among_the_surface's_own_bonds": "Hf73–O94 formed, and Hf78–O80 and Hf82–O92 parted", "bonded_neighbours_Å": {"O92": "Hf55 1.93, Hf150 2.03", "Hf150": "N153 2.03, N177 2.04, N189 2.05, O92 2.03"}, "bader_charges_e": {"O92": -1.31, "Hf150": 2.45}, "gap_eV": {"r²SCAN+rVV10": 2.28, "HSE06-D3(BJ)": 3.04}, "dipole_e_Å": -0.02}], "positions_Å": {"the reaction's top": "Hf55 4.16 4.89 17.79; O92 2.99 4.77 19.24; H93 2.19 5.54 19.95; Hf150 1.82 5.37 22.61; C151 5.66 3.71 22.91; C152 4.33 3.54 22.18; N153 3.17 3.92 22.99; C154 3.02 3.08 24.16; H155 5.74 4.71 23.33; H156 5.80 2.97 23.71; H157 6.49 3.59 22.20; H158 4.21 2.49 21.87; H159 4.33 4.13 21.27; H160 2.10 3.34 24.70; H161 2.96 2.01 23.89; H162 3.85 3.19 24.86; C163 0.03 6.14 18.55; C164 0.10 6.00 20.06; N165 1.46 6.23 20.61; C166 1.85 7.64 20.40; H167 0.70 5.42 18.08; H168 0.31 7.15 18.23; H169 -0.99 5.97 18.20; H170 -0.60 6.70 20.54; H171 -0.23 4.99 20.33; H172 2.23 7.80 19.39; H173 2.63 7.93 21.10; H174 0.99 8.30 20.56; C175 -0.50 2.18 23.24; C176 -0.34 3.49 22.48; N177 0.07 4.64 23.29; C178 -0.84 4.95 24.37; H179 -1.33 2.22 23.94; H180 0.41 1.93 23.78; H181 -0.72 1.37 22.53; H182 0.41 3.34 21.69; H183 -1.28 3.73 21.96; H184 -0.55 5.90 24.82; H185 -0.83 4.19 25.15; H186 -1.87 5.04 24.00; C187 1.75 9.32 23.71; C188 1.18 7.92 23.88; N189 2.17 6.85 23.93; C190 3.07 6.91 25.06; H191 0.94 10.05 23.61; H192 2.37 9.38 22.81; H193 2.36 9.61 24.56; H194 0.48 7.72 23.06; H195 0.57 7.90 24.80; H196 2.51 6.94 26.01; H197 3.72 7.79 25.03; H198 3.71 6.03 25.06"}, "notes_on_the_results": {"doubts": ["Its saddle wasn't followed down to the reactants and the products.", "The search drew one of the face's own O atoms 2.1 Å up, and the energies include that. No barrier to that was calculated.", "The search drew one of the face's own O atoms 2.4 Å up in the products, and the energies include that. No barrier to that was calculated."]}}, {"sort": "a reaction in which the face's O–H bond parts", "equation": "Hf(NEtMe)₄ → HfC₁₂H₃₂N₄(H)*, with what it took from the face in brackets", "outcome": "DFT converged a saddle, which in the learned potential leads from the whole precursor to the products. On the way in between the inhibitors, the potential found no hump that lay above both its own top of the reaction and a level 1.1 eV under the gas.", "values": [{"quantity": "energy of the saddle, from the layer and the gas apart", "eV": {"r²SCAN+rVV10": -0.8, "HSE06-D3(BJ)": -0.72, "optB88-vdW": -1.04, "rev-vdW-DF2": -0.5, "ωB97M-V": -0.92, "r²SCAN+rVV10 in VASP": -0.84}, "agreement": "The slab's 5 methods with dispersion agree on the sign, and span 0.54 eV, or 68% of r²SCAN+rVV10's value."}, {"quantity": "barrier, from the bound precursor to the saddle", "eV": {"r²SCAN+rVV10": 0.17, "HSE06-D3(BJ)": 0.31, "optB88-vdW": 0.24, "rev-vdW-DF2": 0.29, "ωB97M-V": 0.25, "r²SCAN+rVV10 in VASP": 0.16}, "agreement": "The slab's 5 methods with dispersion span 0.14 eV, or 82% of r²SCAN+rVV10's value."}, {"quantity": "that top less the same reaction's on the clean face, each from its own reactants apart, in its own cell and at its own best site, which needn't be the same one", "eV": {"r²SCAN+rVV10": 1.35, "HSE06-D3(BJ)": 1.47, "optB88-vdW": 1.13, "rev-vdW-DF2": 1.26, "ωB97M-V": 1.33}, "agreement": "The slab's 5 methods with dispersion agree on the sign, and span 0.34 eV, or 25% of r²SCAN+rVV10's value."}, {"quantity": "reaction energy with all the products on the surface, from the layer and the gas apart", "eV": {"r²SCAN+rVV10": -1.26, "HSE06-D3(BJ)": -1.18, "optB88-vdW": -1.55, "rev-vdW-DF2": -0.98, "ωB97M-V": -1.42, "r²SCAN+rVV10 in VASP": -1.29}, "agreement": "The slab's 5 methods with dispersion agree on the sign, and span 0.57 eV, or 45% of r²SCAN+rVV10's value."}], "states": [{"state": "the reaction's top", "energy_eV": -0.8, "lengths_Å": {"N189–H93": 1.44, "O92–H93": 1.14, "Hf150–O92": 4.32}, "height_of_its_Hf_above_the_undisturbed_layer's_highest_heavy_atom_Å": -0.3, "bonded_neighbours_Å": {"O92": "H93 1.14, Hf82 2.10, Hf55 2.10", "H93": "O92 1.14", "Hf150": "N165 2.02, N177 2.03, N153 2.06, N189 2.19, C190 2.87", "N189": "C190 1.47, C188 1.48, Hf150 2.19"}, "bader_charges_e": {"O92": -1.31, "H93": 0.58, "Hf150": 2.4, "N189": -1.22}, "gap_eV": {"r²SCAN+rVV10": 3.07, "HSE06-D3(BJ)": 3.85}, "dipole_e_Å": 0.64}, {"state": "the products on the surface", "energy_eV": -1.26, "lengths_Å": {"N189–H93": 1.03, "O92–H93": 1.96, "Hf150–O92": 4.65}, "height_of_its_Hf_above_the_undisturbed_layer's_highest_heavy_atom_Å": -0.1, "bonded_neighbours_Å": {"O92": "Hf55 2.00, Hf82 2.02", "H93": "N189 1.03", "Hf150": "N165 2.00, N177 2.02, N153 2.06, N189 2.29, C166 2.86", "N189": "H93 1.03, C190 1.48, C188 1.50, Hf150 2.29"}, "bader_charges_e": {"O92": -1.3, "H93": 0.45, "Hf150": 2.39, "N189": -1.17}, "gap_eV": {"r²SCAN+rVV10": 2.86, "HSE06-D3(BJ)": 3.57}, "dipole_e_Å": 1.06}]}, {"sort": "an attack at the inhibitor's own N–H", "equation": "[C₆H₅N]H* + Hf(NEtMe)₄ → [C₆H₅N]Hf(NEtMe)₃* + HNEtMe"}], "not_searched": ["The clean face's reaction Hf(NEtMe)₄ → Hf(NEtMe)₃* + NEtMe* wasn't searched here."], "rates": {"celsius": [150, 250, 350], "gas_pressure_Pa": 10, "log10_collisions_with_a_site_per_second": [4.1, 4.1, 4.0], "the_whole_molecule": {"vibrations": "estimated", "entropy_of_adsorption_J_per_mol_K_at_250_C_and_1_bar": -241, "desorption": {"log10_prefactor_per_second_at_250_C": 20.4, "arrhenius_activation_energy_eV_at_250_C": {"r²SCAN+rVV10": 0.86, "optB88-vdW": 1.17, "HSE06-D3(BJ)": 0.92, "ωB97M-V": 1.05}, "log10_rate_constant_per_second": {"r²SCAN+rVV10": [10.1, 12.1, "at once"], "rev-vdW-DF2": [12.3, "at once", "at once"], "optB88-vdW": [6.4, 9.1, 10.9], "HSE06-D3(BJ)": [9.4, 11.6, 13.0], "ωB97M-V": [7.9, 10.3, 11.9], "spread": [5.9, null, null]}}, "log10_share_of_sites_taken_if_it_did_not_react": {"r²SCAN+rVV10": [-6.0, -8.1, -9.4], "rev-vdW-DF2": [-8.2, -9.8, -10.9], "optB88-vdW": [-2.3, -5.1, -6.9], "HSE06-D3(BJ)": [-5.3, -7.5, -9.0], "ωB97M-V": [-3.8, -6.2, -7.9], "spread": [5.9, 4.7, 4.0]}}, "reactions": [{"equation": "O–H* + Hf(NEtMe)₄ → O–Hf(NEtMe)₃* + HNEtMe", "vibrations": "calculated and estimated", "over_its_transition_state_from_the_bound_molecule": {"log10_prefactor_per_second_at_250_C": 12.2, "arrhenius_activation_energy_eV_at_250_C": {"r²SCAN+rVV10": 1.22, "rev-vdW-DF2": 0.99, "optB88-vdW": 0.9, "HSE06-D3(BJ)": 1.27, "ωB97M-V": 1.41}, "log10_rate_constant_per_second": {"r²SCAN+rVV10": [-2.4, 0.4, 2.3], "rev-vdW-DF2": [0.4, 2.6, 4.2], "optB88-vdW": [1.4, 3.5, 4.9], "HSE06-D3(BJ)": [-3.0, -0.1, 1.9], "ωB97M-V": [-4.6, -1.4, 0.8], "spread": [6.0, 4.9, 4.1]}}, "log10_reverse_rate_constant_per_second": {"r²SCAN+rVV10": [8.2, 9.6, 10.5], "rev-vdW-DF2": [10.8, 11.7, 12.3], "optB88-vdW": [9.5, 10.6, 11.4], "HSE06-D3(BJ)": [9.1, 10.4, 11.2], "ωB97M-V": [4.1, 6.3, 7.8], "spread": [6.7, 5.4, 4.5]}, "desorption_of_its_by_product": {"log10_prefactor_per_second_at_250_C": 19.3, "arrhenius_activation_energy_eV_at_250_C": {"r²SCAN+rVV10": 0.91, "rev-vdW-DF2": 0.69, "optB88-vdW": 0.96, "HSE06-D3(BJ)": 0.78, "ωB97M-V": 1.11}, "log10_rate_constant_per_second": {"r²SCAN+rVV10": [8.4, 10.5, 11.9], "rev-vdW-DF2": [11.1, 12.7, "at once"], "optB88-vdW": [7.8, 10.0, 11.5], "HSE06-D3(BJ)": [9.9, 11.7, 12.9], "ωB97M-V": [6.1, 8.6, 10.3], "spread": [5.0, 4.1, null]}}, "log10_chance_that_a_colliding_molecule_reacts_before_it_leaves": {"r²SCAN+rVV10": [-12.7, -11.8, -11.2], "rev-vdW-DF2": [-12.1, -11.3, -10.8], "optB88-vdW": [-6.8, -6.4, -6.4], "HSE06-D3(BJ)": [-12.5, -11.7, -11.1], "ωB97M-V": [-12.5, -11.7, -11.1], "spread": [5.9, 5.4, 4.8]}, "log10_rate_per_site_per_second_if_it_were_the_only_reaction": {"r²SCAN+rVV10": [-8.6, -7.7, -7.2], "rev-vdW-DF2": [-8.0, -7.2, -6.7], "optB88-vdW": [-2.7, -2.4, -2.3], "HSE06-D3(BJ)": [-8.4, -7.6, -7.1], "ωB97M-V": [-8.4, -7.6, -7.1], "spread": [5.9, 5.3, 4.9]}}, {"equation": "Hf(NEtMe)₄ → HfC₁₂H₃₂N₄(H)*, with what it took from the face in brackets", "note": "By r²SCAN+rVV10 at 150 °C its product mostly falls back, so its rate rests on the assumed further step, and would be higher if that is quicker.", "vibrations": "calculated and estimated", "over_its_transition_state_from_the_bound_molecule": {"log10_prefactor_per_second_at_250_C": 11.1, "arrhenius_activation_energy_eV_at_250_C": {"r²SCAN+rVV10": 0.1, "rev-vdW-DF2": 0.22, "optB88-vdW": 0.17, "HSE06-D3(BJ)": 0.24, "ωB97M-V": 0.18}, "log10_rate_constant_per_second": {"r²SCAN+rVV10": [9.9, 10.1, 10.2], "rev-vdW-DF2": [8.4, 8.9, 9.3], "optB88-vdW": [9.0, 9.4, 9.7], "HSE06-D3(BJ)": [8.2, 8.7, 9.1], "ωB97M-V": [8.9, 9.3, 9.6], "spread": [1.7, 1.4, 1.1]}}, "log10_reverse_rate_constant_per_second": {"r²SCAN+rVV10": [9.8, 10.5, 11.0], "rev-vdW-DF2": [9.5, 10.3, 10.8], "optB88-vdW": [9.2, 10.0, 10.6], "HSE06-D3(BJ)": [9.8, 10.5, 11.0], "ωB97M-V": [9.2, 10.1, 10.6], "spread": [0.6, 0.5, 0.4]}, "log10_rate_of_first_reaching_its_product_per_site_per_second": {"r²SCAN+rVV10": [3.6, 2.0, 0.8], "rev-vdW-DF2": [0.2, -0.9, -1.6], "optB88-vdW": [4.1, 3.9, 2.7], "HSE06-D3(BJ)": [2.8, 1.2, 0.2], "ωB97M-V": [4.1, 3.1, 1.7], "spread": [3.9, 4.8, 4.3]}, "log10_rate_per_site_per_second_if_it_were_the_only_reaction": {"r²SCAN+rVV10": [-5.9, -8.5, -10.2], "rev-vdW-DF2": [-9.3, -11.2, -12.4], "optB88-vdW": [-2.5, -5.7, -7.9], "HSE06-D3(BJ)": [-7.0, -9.3, -10.9], "ωB97M-V": [-4.1, -7.0, -8.9], "spread": [6.8, 5.5, 4.5]}}, {"equation": "[C₆H₅N]H* + Hf(NEtMe)₄ → [C₆H₅N]Hf(NEtMe)₃* + HNEtMe, where the inhibitor's group is in square brackets", "vibrations": "calculated and estimated", "over_its_transition_state_from_the_bound_molecule": {"log10_prefactor_per_second_at_250_C": 12.9, "log10_rate_constant_per_second": {"r²SCAN+rVV10": [0.4, 2.8, 4.4], "rev-vdW-DF2": [1.0, 3.3, 4.9], "optB88-vdW": [1.8, 3.9, 5.4], "HSE06-D3(BJ)": [0.0, 2.5, 4.1], "ωB97M-V": [-0.7, 1.9, 3.7], "spread": [2.5, 2.0, 1.7]}}, "log10_rate_per_site_per_second_if_it_were_the_only_reaction": {"r²SCAN+rVV10": [-8.5, -8.1, -7.9], "rev-vdW-DF2": [-12.7, -11.5, -10.7], "optB88-vdW": [-5.4, -5.7, -5.8], "HSE06-D3(BJ)": [-9.0, -8.6, -8.3], "ωB97M-V": [-4.5, -4.5, -4.8], "spread": [8.2, 7.0, 5.9]}}]}}, "run_times": ["annealing of the layer with the learned potential PET-MAD and D3(BJ), 2 runs (149 to 160 atoms): 426 to 686 s each on 16 vCPUs (AMD EPYC, Intel Xeon).", "search for the precursor's poses on the layer with the learned potential PET-MAD and D3(BJ), 2 runs (198 to 209 atoms): 1,609 to 1,758 s each on 16 vCPUs (AMD EPYC).", "search for the precursor's reaction in the layer with the learned potential PET-MAD and D3(BJ), 6 runs (198 to 209 atoms): 5,287 to 7,034 s each on 16 vCPUs (AMD EPYC).", "r²SCAN+rVV10 relaxation of a molecule in our DFT code, with the learned potential PET-MAD choosing the steps (49 atoms): 53 s on 16 vCPUs (AMD EPYC).", "r²SCAN+rVV10 single point of a molecule in our DFT code, with a search for lower electronic states (49 atoms): 85 s on 16 vCPUs (AMD EPYC).", "r²SCAN+rVV10 relaxation in our DFT code, with the learned potential PET-MAD choosing the steps, 21 runs (149 to 209 atoms): 47 to 233 s each on 16 vCPUs (AMD EPYC, Intel Xeon).", "anneals by molecular dynamics, and relaxations with a learned potential, and not DFT, 10 runs (198 to 209 atoms): 58 to 179 s each on one shared H100.", "r²SCAN+rVV10 single point in our DFT code, with a search for lower electronic states, 20 runs (149 to 209 atoms): 230 to 512 s each on 16 vCPUs (AMD EPYC).", "r²SCAN+rVV10 search for a saddle in our DFT code, with the learned potential PET-MAD choosing the steps, 8 runs (198 to 209 atoms): 141 to 459 s each on 16 vCPUs (AMD EPYC).", "r²SCAN+rVV10 relaxation of a molecule in our DFT code, with the learned potential PET-MAD choosing the steps (13 atoms): 47 s on 8 vCPUs (AMD EPYC).", "r²SCAN+rVV10 single point of a molecule in our DFT code, with a search for lower electronic states (13 atoms): 27 s on 8 vCPUs (AMD EPYC).", "rev-vdW-DF2 single point in our DFT code, with a search for lower electronic states, 2 runs (149 to 160 atoms): 88 to 135 s each on 16 vCPUs (AMD EPYC).", "optB88-vdW single point in our DFT code, with a search for lower electronic states, 2 runs (149 to 160 atoms): 91 to 108 s each on 16 vCPUs (AMD EPYC).", "HSE06-D3(BJ) single point in our DFT code, with a search for lower electronic states (160 atoms): 20 s on one H200.", "ωB97M-V single point in our DFT code, with a search for lower electronic states (160 atoms): 49 s on one H200.", "rev-vdW-DF2 single point of a molecule in our DFT code, with a search for lower electronic states (49 atoms): 31 s on 16 vCPUs (AMD EPYC).", "optB88-vdW single point of a molecule in our DFT code, with a search for lower electronic states (49 atoms): 30 s on 16 vCPUs (AMD EPYC).", "HSE06-D3(BJ) single point of a molecule in our DFT code, with a search for lower electronic states (49 atoms): 14 s on one H200.", "ωB97M-V single point of a molecule in our DFT code, with a search for lower electronic states (49 atoms): 20 s on one H200.", "rev-vdW-DF2 single point of a molecule in our DFT code, with a search for lower electronic states (13 atoms): 25 s on 8 vCPUs (AMD EPYC).", "optB88-vdW single point of a molecule in our DFT code, with a search for lower electronic states (13 atoms): 29 s on 8 vCPUs (AMD EPYC).", "HSE06-D3(BJ) single point of a molecule in our DFT code, with a search for lower electronic states (13 atoms): 34 s on 8 vCPUs (AMD EPYC).", "ωB97M-V single point of a molecule in our DFT code, with a search for lower electronic states (13 atoms): 90 s on 8 vCPUs (AMD EPYC).", "rev-vdW-DF2 single points on 9 structures in our DFT code, with a search for lower electronic states, 2 runs (198 to 209 atoms): 1,675 to 2,280 s each on 16 vCPUs (AMD EPYC, Intel Xeon).", "optB88-vdW single points on 9 structures in our DFT code, with a search for lower electronic states, 2 runs (198 to 209 atoms): 652 to 909 s each on 16 vCPUs (AMD EPYC, Intel Xeon).", "HSE06-D3(BJ) single points on 9 structures in our DFT code, with a search for lower electronic states, 2 runs (198 to 209 atoms): 180 to 186 s each on one H200.", "ωB97M-V single points on 9 structures in our DFT code, with a search for lower electronic states, 2 runs (198 to 209 atoms): 433 to 437 s each on one H200.", "HSE06-D3(BJ) single point in our DFT code, with a search for lower electronic states (149 atoms): 24 s on one H100.", "ωB97M-V single point in our DFT code, with a search for lower electronic states (149 atoms): 51 s on one H100.", "r²SCAN+rVV10 force constants by finite differences in our DFT code, 17 runs (49 to 198 atoms): 140 to 3,338 s each on 16 vCPUs (AMD EPYC, Intel Xeon)."]}